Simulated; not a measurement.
{"formula": "K2SrCd2S4", "space_group": "C2/m", "property": "band gap", "method": {"name": "HSE06, without phonons or spin–orbit coupling, but for the values that name the coupling", "program": "dft", "known_error": "In our tests on 150 semiconductors to which it gave 1 to 4 eV, HSE06 missed the measured gap by 0.3 eV on average, and was up to about 1 eV too narrow in ionic ones."}, "notes": ["Coordinates of k are in the reciprocal axes of the conventional cell."], "structure": {"cell": {"a": 15.935, "b": 4.193, "c": 7.743, "beta": 110.49}, "sites": [["K", "4i", 0.121, 0, 0.5434], ["Sr", "2a", 0, 0, 0], ["Cd", "4i", 0.3287, 0, 0.0186], ["S", "4i", 0.2104, 0, 0.1913], ["S", "4i", 0.4807, 0, 0.2504]], "relaxed_in": "r²SCAN+rVV10", "starting_structure": "a calculated one from the Alexandria database"}, "values": {"band_gap_eV": 2.62, "gap_type": "direct", "valence_top_at": "Γ", "conduction_bottom_at": "Γ", "least_direct_gap_eV": 2.62, "band_gap_with_spin_orbit_eV": 2.62}, "ground_state": {"method": "r²SCAN+rVV10", "program": "dft", "energy_above_hull_meV_per_atom": 32, "band_gap_eV": 2.01, "magnetic_order": "none"}, "notes_on_the_results": {"notes": ["The valence bands are as high at a point near k = (0, 0.13, 0), to within 0.01 eV.", "Spin–orbit coupling doesn't change the gap in r²SCAN on this structure, and so is taken not to change HSE06's."]}, "run_times": {"this_property": ["HSE06 single point with band energies (9 atoms, 48 k-points, bands at 4 k-points): 32 s on 16 vCPUs (Intel Xeon).", "r²SCAN single point, 2 runs (9 atoms): 13 s (48 k-points) and 23 s (160 k-points) on 4 vCPUs (Intel Xeon).", "r²SCAN single point with band energies, 2 runs (9 atoms, 48 k-points): 16 s (bands at 13 k-points) and 33 s (bands at 88 k-points) on 4 vCPUs (Intel Xeon).", "r²SCAN+SOC single point with band energies (9 atoms, 48 k-points, with a search for the band edges over many further k-points): 22 s on 16 vCPUs (Intel Xeon).", "Together these used 20 vCPU-minutes.", "Of these, the runs added for a study of the band edges with spin–orbit coupling (methods run: r²SCAN, r²SCAN+SOC) used 12 vCPU-minutes.", "A calculation may also rest on runs that weren't added for it."]}}